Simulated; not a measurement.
{"formula": "Y2NS", "space_group": "P6_3/mmc", "property": "optical response and colour of a metal", "method": {"name": "r²SCAN", "program": "dft", "known_error": "In our tests on 21 metals, its reflectance near 633 nm missed the measured one by 4 percentage points in the median, but by 19 to 28 in copper, TiN and AuAl₂, and in an earlier test by 38 in VN."}, "notes": ["The spectrum is that of independent particles, without local fields or spin–orbit coupling. The free electrons' damping isn't calculated, but taken as 0.1 eV. The transitions between bands are smeared by 0.1 eV, and their lifetimes, which would smooth peaks and dips, are left out.", "The lowest plasmon is taken as the first energy at which ε₁ rises through zero with an ε₂ under 2, or under 5 if that zero is sharp. The strongest peak of energy loss can lie far higher. Over 8 eV ε₁ often grazes zero, so the plasmon can be many eV wide, and another zero could have counted. Its energy hasn't been tested against measurement."], "caution": "The crystal's structure or ground state is in some doubt; see the notes after the results.", "structure": {"cell": {"a": 3.608, "c": 12.674}, "sites": [["Y", "4f", "1/3", "2/3", 0.6028], ["N", "2a", 0, 0, 0], ["S", "2c", "1/3", "2/3", 0.25]], "relaxed_in": "r²SCAN", "starting_structure": "a calculated one from the Open Quantum Materials Database"}, "values": {"unscreened_plasma_energy_of_free_electrons_eV": 3.89, "least_unscreened_plasma_energy_over_polarisations_eV": 1.98, "polarisation_of_plasmon_and_onset": "across c", "lowest_plasmon_eV": 14.51, "interband_onset_eV": null, "reflectance_percent": {"450 nm": 22, "550 nm": 32, "633 nm": 34, "650 nm": 35}, "permittivity_at_633_nm": {"ε1": 6.8, "ε2": 8.5}, "dip_in_reflectance": {"wavelength_nm": 400, "reflectance_percent": 14}, "interband_ε2": {"0.5 eV": 0.48, "0.75 eV": 0.11, "1 eV": 1.2, "1.25 eV": 3.8, "1.5 eV": 5.3, "2 eV": 9.1, "3 eV": 2.8, "5 eV": 3.8}, "colour_CIELAB": {"L*": 63, "a*": -4, "b*": 14, "C*": 14}, "sunlight_absorbed_by_an_opaque_piece_percent": 60, "daylight_through_a_10_nm_film_percent": 55, "width_of_hyperbolic_range_eV": 0.53, "absorption_of_a_small_sphere_in_water_um2_per_um3": {"400 to 700 nm": 21, "700 to 1350 nm": 14}, "mean_interband_ε2_from_800_to_2500_nm": 2.1}, "ground_state": {"method": "r²SCAN", "program": "dft", "energy_above_hull_meV_per_atom": 28, "magnetic_order": "none"}, "notes_on_the_results": {"notes": ["A reflectance is a flat surface's at normal incidence, and the colour is that of its mirror reflection in daylight. They and ε are means over polarisations. The film is free-standing, and the sunlight is AM1.5G. The sphere is far smaller than the wavelength, and a value for a range is a mean over photon energy. The dip is the lowest clear local minimum from 390 to 750 nm, and its place is only rough.", "The crystal is so anisotropic that the film is calculated from the whole tensor of ε, and not from its mean. The film's value is the daylight that passes through flat grains which are much wider than the wavelength, averaged over all their orientations, for unpolarised light that falls face on. A single crystal 10 nm thick would pass 46 to 68%, depending on its orientation. A film whose grains are far smaller than its thickness would pass 51%, by Bruggeman's effective medium. We haven't tested either model of the grains against a measured film, and grains of a size between them can give a value outside both.", "The free electrons' plasma energy is 3.89 eV (4.6 across c and 2.0 along c). The plasmon is given for light polarised across c, where the crystal conducts best. That polarisation's ε₁ first rises through zero at 1.91 eV, but with an ε₂ of 4.3 that is too damped to count as a plasmon. With such a loss a zero counts only if its width is under a fifth of its energy, and this one's width is 1.51 eV. The lowest zero that is sharp, or has little loss, is the plasmon at 14.51 eV. By axis, the lowest plasmons are: none under 8 eV (a zero at 1.91 eV is too damped) across c and 0.55 eV along c.", "Up to 8 eV, the mean ε₂ of the transitions between bands has local peaks of 11 at 2.1 eV and 5.3 at 3.7 eV. For light polarised across c, the ε₂ of the transitions between bands is already over 1 at 0.3 eV, the lowest energy that is looked at, so no onset is given. But it falls under 1 higher up. Counting only energies below 5 eV, it stays there longest from 0.45 eV, and that stretch ends at 1.01 eV. A clear window, in which it stays under 1 just above the plasmon, is looked for only where the plasmon lies under 5 eV.", "At 633 nm, by axis, ε is 0.30 + 4.0i across c and 20 + 17i along c. Depending on the polarisation, it reflects 26% across c and 48% along c, a contrast of 22 points.", "Between 0.5 and 5 eV, a small sphere of it in water absorbs with its most prominent peak at 2.72 eV, where its cross-section for each volume is 27 μm² per μm³ and ε is −0.58 + 5.9i for the polarisation that absorbs most. The sphere's plasmon needs ε₁ near −3.5 and a small ε₂.", "From 0.60 eV to 1.13 eV the crystal is hyperbolic: ε₁ is negative for one polarisation and positive for another, and in both larger in size than ε₂. The loss matters least at 0.77 eV, where ε is −25 + 4.5i across c and 7.5 + 1.2i along c. Its lower end is set by the positive ε₁, and just beyond it ε is 2.0 + 2.0i along c. Its upper end is set by the negative ε₁, and just beyond it ε is −4.0 + 4.2i across c.", "The remaining notes are on the crystal's structure and ground state.", "Another structure of this formula, one from Alexandria in space group R-3m, lies 19 meV per atom below the crystal."]}, "run_times": {"this_property": ["r²SCAN single point with independent-particle optics (8 atoms, 576 k-points, 97 bands, k·p interpolation between the k-points): 36 s on 4 vCPUs (AMD EPYC)."]}}